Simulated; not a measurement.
{"formula": "Ca3GaN3", "space_group": "Cmce", "property": "Bader charges", "method": {"name": "r²SCAN, with Bader's analysis of the density", "program": "our DFT code", "known_error": "In our tests on over 100 crystals, our DFT code's and VASP's mean charges of an element differed by 0.01 e in the median, and by about 0.3 e at most, in perchlorates, where our DFT code's match a calculation with all the electrons."}, "notes": ["Sites are numbered by element in the order of the structure's list, and are given only where an element's atoms differ by 0.05 e or more.", "A Bader charge is not an oxidation state: in a salt it's usually smaller, and in an alloy it also counts how the atoms share the space.", "Our own script averages the atoms' charges, and gives any maximum of the density on a bond between two like atoms of a non-metal or metalloid to those atoms.", "The remaining notes are on the crystal's structure and ground state.", "The gap in r²SCAN is typically 20 to 30% too narrow, by our tests."], "caution": "The crystal's structure or ground state is in some doubt; see the notes after the results.", "structure": {"cell": {"a": 15.017, "b": 5.59, "c": 9.718}, "sites": [["Ca", "8f", 0, 0.1363, 0.1575], ["Ca", "16g", 0.1807, 0.1477, 0.8648], ["Ga", "8d", 0.4104, 0, 0], ["N", "8f", 0, 0.2113, 0.4034], ["N", "16g", 0.1588, 0.2176, 0.6183]], "relaxed_in": "r²SCAN", "starting_structure": "a calculated one from the Alexandria database"}, "values": {"mean_charges_e": {"Ca": 1.42, "Ga": 1.39, "N": -1.89}, "charges_of_unlike_sites_e": {"N1": -1.85, "N2": -1.9}, "mean_basin_volumes_Å3": {"Ca": 12.7, "Ga": 9.6, "N": 18.1}}, "ground_state": {"method": "r²SCAN", "program": "our DFT code", "energy_above_hull_meV_per_atom": 61, "magnetic_order": "none"}, "notes_on_the_results": {"notes": ["The remaining notes are on the crystal's structure and ground state.", "The crystal lies 61 meV per atom above another structure of this formula, one from the Materials Project in space group P6_3/m."]}, "run_times": {"this_property": ["Our DFT code, r²SCAN single point with Bader charges (28 atoms, 120 k-points): 18 s on 16 vCPUs (Intel Xeon)."]}}